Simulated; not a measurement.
{"formula": "C10H11FeN4O3S", "space_group": "P-1", "property": "relaxed structure and formation energy", "method": {"name": "r²SCAN+rVV10", "program": "dft", "known_error": "On molecular and organic crystals with hydrogen in our tests, none with a Hubbard U, it put 14 formation energies 0.1 eV per atom below their measured enthalpies, and made volumes 5% too small, on average. Its competing phases and elements may have used any of our builds. Put on one zero, their energies agreed within 0.13 meV per atom in nine of ten, but about one magnetic run in fifty ended in another state."}, "notes": ["The hull is built from a list of measured and predicted phases of these elements, in the same method. Most of those were relaxed by a learned potential and then loosely by DFT, which in a few left the potential's cell as it was.", "In our tests the cohesive energies of 22 transition metals missed by 0.4 eV per atom on average, and a compound carries its elements' errors in proportion.", "The formation energy leaves out zero-point energy, which matters with so much hydrogen, and in our tests those of compounds rich in N–H bonds lay 0.06 to 0.19 eV per atom below their measured enthalpies.", "The cohesive energy is relative to free atoms, and not to free molecules.", "An organic compound can lie far above the hull and still keep, since its bonds change only over high barriers.", "The groups are judged by their atoms' distances, and leave out bonds to metals.", "A label such as C1 counts that element's sites, in the structure's order.", "Our list of phases has no other structure of this formula, so none was compared.", "Without a U, the gap in r²SCAN+rVV10 of a compound with moments on an open d shell can be several times too narrow.", "r²SCAN+rVV10 can choose the wrong magnetic order, or give one to a crystal that really has none."], "values": {"formation_energy_eV_per_atom": -0.166, "energy_above_hull_meV_per_atom": 310, "cohesive_energy_eV_per_atom": 4.78, "band_gap_eV": 2.08, "gap_is_direct": true, "least_direct_gap_eV": 2.08, "density_g_per_cm3": 1.73, "volume_Å3_per_atom": 10.32, "magnetic_order": "antiferromagnetic", "kind_of_order_is_decided_in_this_method": true, "net_moment_μB_per_formula_unit": 0.0, "covalent_groups_of_non_metals_per_formula_unit": {"C7H5N2S": 1, "C3H6O": 1, "NO": 2}, "dimensions_of_bonding": 0, "is_polar": false, "nearest_neighbours_Å": {"N–H": 1.03, "C–H": 1.08, "O–N": 1.17, "C–O": 1.23, "C–N": 1.35, "Fe–N": 1.67, "C–S": 1.73}, "neighbours": {"Fe": "3 N (1 at 1.67, 1 at 1.68 and 1 at 2.01 Å, the nearest two 113° apart) and 1 S at 2.28 Å [FeN₃S tetrahedron, uneven bonds, angles 102 to 117°]", "C1 and C4": "1 N at 1.37 to 1.39 Å and 2 C at 1.39 to 1.41 Å", "C2, C5, C6 and C7": "1 H at 1.08 to 1.09 Å and 2 C at 1.39 to 1.40 Å (C–C–C 117 to 122°)", "C3": "2 N at 1.35 Å (111° apart) and 1 S at 1.73 Å", "C8 and C9": "3 H at 1.09 to 1.10 Å and 1 C at 1.49 Å", "C10": "1 O at 1.23 Å and 2 C at 1.49 Å", "O1 and O2": "1 N at 1.17 Å", "O3": "1 C at 1.23 Å", "N1 and N4": "1 O at 1.17 Å and 1 Fe at 1.67 to 1.68 Å (O–N–Fe 160 to 165°)", "N2": "2 C at 1.35 and 1.39 Å (106° apart) and 1 Fe at 2.01 Å", "N3": "1 H at 1.03 Å and 2 C at 1.35 and 1.37 Å (C–N–C 108°)", "H1, H3, H4, H5, H6, H7, H8, H9, H10 and H11": "1 C at 1.08 to 1.10 Å", "H2": "1 N at 1.03 Å, facing 1 O at 1.77 Å (N–H···O 162°)", "S": "1 C at 1.73 Å and 1 Fe at 2.28 Å (C–S–Fe 103°)"}, "lowest_mixture_of_other_formulas": [{"formula": "NH4CH2O2N", "space_group": "Ibam", "share_of_atoms": 0.428, "formation_energy_eV_per_atom": -0.731, "structure_is_from": "the Materials Project"}, {"formula": "C", "share_of_atoms": 0.282}, {"formula": "NH4FeS2", "space_group": "C2/m", "share_of_atoms": 0.133, "formation_energy_eV_per_atom": -0.474, "structure_is_from": "our own calculations"}, {"formula": "C3H6N6", "space_group": "P2_1/c", "share_of_atoms": 0.062, "formation_energy_eV_per_atom": -0.23}, {"formula": "NH3", "space_group": "P2_13", "share_of_atoms": 0.056, "formation_energy_eV_per_atom": -0.365, "structure_is_from": "the Materials Project"}, {"formula": "Fe3O4", "space_group": "Fd-3m", "share_of_atoms": 0.039, "formation_energy_eV_per_atom": -1.677, "structure_is_from": "the Materials Project"}], "energy_above_that_mixture_meV_per_atom": 310}, "structure": {"cell": {"a": 8.527, "b": 8.871, "c": 8.923, "alpha": 73.02, "beta": 73.62, "gamma": 86.79}, "sites": [["Fe", "2i", 0.1341, 0.1582, 0.2914], ["C", "2i", 0.0167, 0.774, 0.1478], ["C", "2i", 0.0558, 0.6753, 0.0481], ["C", "2i", 0.0963, 0.1041, 0.6655], ["C", "2i", 0.1177, 0.9028, 0.1271], ["C", "2i", 0.2012, 0.7086, 0.9238], ["C", "2i", 0.2629, 0.936, 0.0012], ["C", "2i", 0.3023, 0.8375, 0.9008], ["C", "2i", 0.3715, 0.5079, 0.3065], ["C", "2i", 0.4352, 0.7639, 0.3545], ["C", "2i", 0.4927, 0.6094, 0.3273], ["O", "2i", 0.0632, 0.6062, 0.6052], ["O", "2i", 0.3736, 0.3426, 0.024], ["O", "2i", 0.3676, 0.4336, 0.6749], ["N", "2i", -0.0004, 0.7138, 0.6453], ["N", "2i", 0.0447, 0.9765, 0.2464], ["N", "2i", 0.1154, 0.2264, 0.7213], ["N", "2i", 0.2878, 0.2441, 0.1276], ["H", "2i", 0.0257, 0.4223, 0.9319], ["H", "2i", 0.2166, 0.3015, 0.6814], ["H", "2i", 0.238, 0.6345, 0.8429], ["H", "2i", 0.2541, 0.5051, 0.3971], ["H", "2i", 0.3423, 0.035, 0.9821], ["H", "2i", 0.36, 0.7393, 0.4812], ["H", "2i", 0.3507, 0.561, 0.1867], ["H", "2i", 0.4141, 0.8612, 0.8013], ["H", "2i", 0.3559, 0.8197, 0.2783], ["H", "2i", 0.416, 0.3892, 0.3145], ["H", "2i", 0.4636, 0.1574, 0.6625], ["S", "2i", 0.2411, 0.0598, 0.5063]], "relaxed_in": "r²SCAN+rVV10", "before_relaxation": {"source": "a measured one from the Crystallography Open Database", "space_group": "P-1", "cell": {"a": 8.737, "b": 9.072, "c": 9.083, "alpha": 74.82, "beta": 73.1, "gamma": 86.62}, "sites": [["Fe", "2i", 0.1272, 0.1508, 0.2998], ["C", "2i", 0.0156, 0.776, 0.1467], ["C", "2i", 0.0564, 0.6803, 0.0454], ["C", "2i", 0.0965, 0.1043, 0.6654], ["C", "2i", 0.1131, 0.9003, 0.1294], ["C", "2i", 0.1977, 0.7117, 0.9242], ["C", "2i", 0.2544, 0.9321, 0.0065], ["C", "2i", 0.2941, 0.8363, 0.9042], ["C", "2i", 0.3841, 0.5105, 0.2968], ["C", "2i", 0.4383, 0.7631, 0.3472], ["C", "2i", 0.4975, 0.6117, 0.3224], ["O", "2i", 0.0649, 0.6079, 0.6114], ["O", "2i", 0.3559, 0.3269, 0.0322], ["O", "2i", 0.367, 0.4286, 0.6763], ["N", "2i", 0.0042, 0.7192, 0.639], ["N", "2i", 0.04, 0.9735, 0.2505], ["N", "2i", 0.114, 0.223, 0.724], ["N", "2i", 0.2747, 0.234, 0.1366], ["H", "2i", 0.0091, 0.4021, 0.9414], ["H", "2i", 0.1931, 0.2873, 0.6865], ["H", "2i", 0.2288, 0.6489, 0.8549], ["H", "2i", 0.285, 0.5012, 0.3798], ["H", "2i", 0.3202, 0.0145, 0.993], ["H", "2i", 0.3612, 0.7491, 0.4498], ["H", "2i", 0.3649, 0.554, 0.1956], ["H", "2i", 0.3877, 0.856, 0.8203], ["H", "2i", 0.3892, 0.8133, 0.2659], ["H", "2i", 0.4297, 0.4114, 0.2986], ["H", "2i", 0.4736, 0.1754, 0.6581], ["S", "2i", 0.2399, 0.0613, 0.5055]]}}, "measured": ["Measured at 200 K: a = 8.737 Å, b = 9.072 Å, c = 9.083 Å, α = 74.82°, β = 73.10° and γ = 86.62° (Sanina et al., Dalton Transactions, 2009; COD 7000662). The relaxed volume is 6.9% smaller. In the measured cell, the relaxed fractional coordinates put every atom but H within 0.20 Å of its measured place, and every H within 0.29 Å. A measured place of H is often rough, above all where it was found with X-rays, which hardly see H and put it too near the atom that it is bonded to."], "notes_on_the_results": {"notes": ["DFT reaches this structure both by itself and after a learned potential has taken the relaxation's first steps. No distortion of lower symmetry was looked for, except any that an order of spins or orbitals brings, so the crystal may be unstable against one.", "Its volume ends 7% smaller than in the measured structure from which it began. The calculation leaves out thermal and zero-point expansion.", "The strongest bonds, judged by their lengths, form separate Fe₂C₁₄O₄N₈H₁₀S₂ and C₃H₆O groups, and the shortest contact between those is O–H at 1.77 Å. Between atoms other than H it is O–N at 2.77 Å.", "The formation energy is relative to ferromagnetic bcc Fe, graphite, O₂ molecules, N₂ molecules, H₂ molecules and orthorhombic S₈.", "The band gap is direct, at the zone-boundary point k = (0.5, 0, 0). The valence bands are as high at the zone-boundary point k = (0.5, −0.5, 0), to within 0.01 eV. Here k is in the reciprocal axes of the conventional cell."]}, "run_times": {"relaxation_and_ground_state": ["The learned potential PET-OMat, first guess at the structure, which DFT may not use (60 atoms): 21 s on 4 vCPUs (Intel Xeon).", "r²SCAN+rVV10 single point, 25 runs: from 8 s (60 atoms, 12 k-points, light settings) to 26 s (120 atoms, 9 k-points, spin-polarised, light settings) on 16 vCPUs, summing to 7.2 min.", "r²SCAN+rVV10 relaxation, 13 runs: from 18 s (60 atoms, 36 k-points, 2 steps) to 2.2 min (60 atoms, 18 k-points, spin-polarised, 13 steps) on 16 vCPUs (AMD EPYC), summing to 16 min.", "r²SCAN+rVV10 single point with band energies, 2 runs (60 atoms, 75 k-points, spin-polarised): 2.2 min (bands at 53 k-points) and 2.6 min (bands at 78 k-points) on 16 vCPUs (AMD EPYC).", "Together these used 7.5 vCPU-hours."]}}